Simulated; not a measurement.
{"formula": "HoAl3C3", "space_group": "P6_3/mmc", "property": "phonon spectrum", "method": {"name": "harmonic phonons by finite displacements in r²SCAN", "program": "Our DFT code for the forces and phonopy 4.13 for the interpolation, with our own scripts for the force constants and sums", "known_error": "In our tests of r²SCAN, 11 of 136 crystals with a measured structure had an imaginary mode, and in 7 crystals whose lowest mode was at 20i to 73i cm⁻¹, VASP's lay within 9 cm⁻¹ of it."}, "notes": ["The force constants are from frozen waves at 8 distinct wavevectors, on a superlattice that is at least 13 Å across.", "The zone's boundary is listed only where a wave doubles the cell.", "The dispersion's lines are in the reciprocal axes of the conventional cell, and run from Γ up to the wave that doubles the primitive cell. A point with * is interpolated, which is least sure for the lowest branches, and can make a real mode imaginary. Without the LO–TO splitting, its longitudinal modes may be too low at ζ = 0, and any interpolated point is less sure.", "A negative frequency is an imaginary one.", "Our tests of these vibrations against measurement had no crystal with a partly filled 4f shell in the core.", "The remaining notes are on the crystal's structure and ground state.", "Ho is calculated as trivalent, with its 4f electrons held in the core, so their moment and levels are left out. Its PAW file is pslibrary's, regenerated with an added f projector that was set by agreement with VASP."], "caution": "Some of these results are doubtful; see the notes after them.", "values": {"has_imaginary_modes": true, "most_imaginary_frequency_cm-1": -99, "most_imaginary_at": "M", "highest_frequency_cm-1": 857, "optical_frequencies_at_gamma_cm-1": [5, 71, 71, 119, 135, 135, 136, 136, 185, 212, 212, 232, 232, 259, 262, 262, 271, 271, 328, 385, 403, 505, 528, 528, 529, 529, 560, 560, 561, 561, 605, 628, 629, 728, 728, 728, 728, 787, 849], "frequencies_at_zone_boundary_cm-1": {"M": [-99, -33, 102, 108, 113, 114, 177, 179, 225, 227, 303, 307, 329, 348, 349, 351, 361, 372, 392, 392, 419, 419, 431, 432, 474, 485, 521, 523, 542, 544, 545, 547, 620, 642, 656, 668, 720, 720, 739, 739, 744, 744], "L": [-73, -73, 107, 107, 113, 113, 178, 178, 226, 226, 305, 305, 336, 336, 349, 349, 371, 371, 392, 392, 423, 423, 426, 426, 480, 480, 522, 522, 543, 543, 546, 546, 630, 630, 664, 664, 720, 720, 739, 739, 744, 744], "A": [49, 49, 49, 49, 74, 74, 136, 136, 136, 136, 208, 208, 222, 222, 222, 222, 267, 267, 267, 267, 331, 331, 395, 395, 528, 528, 528, 528, 560, 560, 560, 560, 597, 597, 629, 629, 728, 728, 728, 728, 842, 842]}, "dispersion_cm-1": {"(ζ, 0, 0)": {"ζ = 0": [0, 0, 0, 5, 71, 71, 119, 135, 135, 136, 136, 185, 212, 212, 232, 232, 259, 262, 262, 271, 271, 328, 385, 403, 505, 528, 528, 529, 529, 560, 560, 561, 561, 605, 628, 629, 728, 728, 728, 728, 787, 849], "ζ = 1/4": [-60, 74, 95, 99, 107, 108, 146, 162, 187, 199, 265, 268, 278, 285, 291, 295, 311, 316, 341, 343, 348, 351, 391, 408, 488, 513, 518, 528, 529, 539, 551, 553, 612, 624, 651, 668, 723, 723, 768, 780, 787, 794], "ζ = 11/24*": [-99, -35, 102, 108, 112, 113, 176, 178, 224, 227, 303, 306, 326, 347, 348, 348, 359, 370, 390, 391, 417, 418, 430, 432, 474, 485, 520, 522, 538, 542, 546, 548, 620, 641, 658, 668, 720, 720, 743, 744, 745, 745], "ζ = 1/2": [-99, -33, 102, 108, 113, 114, 177, 179, 225, 227, 303, 307, 329, 348, 349, 351, 361, 372, 392, 392, 419, 419, 431, 432, 474, 485, 521, 523, 542, 544, 545, 547, 620, 642, 656, 668, 720, 720, 739, 739, 744, 744]}, "(ζ, ζ, 0)": {"ζ = 0": [0, 0, 0, 5, 71, 71, 119, 135, 135, 136, 136, 185, 212, 212, 232, 232, 259, 262, 262, 271, 271, 328, 385, 403, 505, 528, 528, 529, 529, 560, 560, 561, 561, 605, 628, 629, 728, 728, 728, 728, 787, 849], "ζ = 1/3*": [-63, -63, 104, 104, 158, 158, 158, 158, 295, 299, 346, 349, 349, 353, 361, 361, 386, 386, 394, 394, 409, 409, 412, 415, 472, 472, 512, 512, 576, 576, 596, 596, 614, 619, 649, 655, 694, 694, 741, 741, 762, 763], "ζ = 1/2": [-99, -33, 102, 108, 113, 114, 177, 179, 225, 227, 303, 307, 329, 348, 349, 351, 361, 372, 392, 392, 419, 419, 431, 432, 474, 485, 521, 523, 542, 544, 545, 547, 620, 642, 656, 668, 720, 720, 739, 739, 744, 744]}, "(0, 0, ζ)": {"ζ = 0": [0, 0, 0, 5, 71, 71, 119, 135, 135, 136, 136, 185, 212, 212, 232, 232, 259, 262, 262, 271, 271, 328, 385, 403, 505, 528, 528, 529, 529, 560, 560, 561, 561, 605, 628, 629, 728, 728, 728, 728, 787, 849], "ζ = 1/4*": [26, 26, 40, 65, 65, 104, 136, 136, 136, 136, 186, 195, 215, 215, 229, 229, 263, 263, 270, 270, 283, 333, 387, 401, 528, 528, 529, 529, 537, 560, 560, 561, 561, 609, 628, 629, 728, 728, 728, 728, 806, 857], "ζ = 1/2": [49, 49, 49, 49, 74, 74, 136, 136, 136, 136, 208, 208, 222, 222, 222, 222, 267, 267, 267, 267, 331, 331, 395, 395, 528, 528, 528, 528, 560, 560, 560, 560, 597, 597, 629, 629, 728, 728, 728, 728, 842, 842]}}, "density_of_states": {"bin_width_cm-1": 50, "percent_of_modes": [0, 2, 9, 5, 3, 6, 11, 10, 6, 4, 9, 7, 5, 4, 7, 6, 0, 0], "percent_imaginary": 3.6}, "mean_frequency_cm-1": null, "zero_point_energy_meV_per_atom": null, "vibrational_entropy_J_per_K_mol_atoms": null, "isochoric_heat_capacity_J_per_K_mol_atoms": null}, "structure": {"cell": {"a": 3.412, "c": 17.218}, "sites": [["Ho", "2a", 0, 0, 0], ["Al", "2c", "1/3", "2/3", 0.25], ["Al", "4f", "1/3", "2/3", 0.6337], ["C", "2d", "1/3", "2/3", 0.75], ["C", "4f", "1/3", "2/3", 0.0926]], "relaxed_in": "r²SCAN", "starting_structure": "a calculated one from the Materials Project"}, "ground_state": {"method": "r²SCAN", "program": "our DFT code", "energy_above_hull_meV_per_atom": 0, "magnetic_order_without_4f_moments": "none"}, "notes_on_the_results": {"notes": ["With so small a gap the electrons are smeared by 0.15 eV, as a metal's are, which can put some of them across it.", "The band gap in r²SCAN is too small for Born charges, so the LO–TO splitting is left out near Γ, and the top of each band of modes may be too low. So may the highest frequency, and any gap between the bands may be too wide or not be real.", "There are imaginary modes at 5 of the 8 wavevectors that were calculated. The lowest calculated mode is 99i cm⁻¹ at M. It has 83% of its kinetic energy on Al and 13% on C, and moves the atoms mostly along c. Al moves furthest. So the crystal would distort at 0 K, unless zero-point motion prevents it. Heat can make such a structure stable, which harmonic phonons can't show.", "The sums over the modes don't count as values, since they need every mode to be real. With every imaginary mode, which is 3.6% of all, taken as a real one of the same size, the sums over the zone give a mean frequency of 416 cm⁻¹, a zero-point energy of 77.4 meV per atom, and at 298 K an entropy of 16.6 and a heat capacity of 17.6 J/(K·mol of atoms). The lowest gap in the spectrum runs from 435 to 472 cm⁻¹.", "The remaining notes are on the crystal's structure and ground state.", "In r²SCAN, a gap as narrow as this crystal's is often half the real one, or less."]}, "run_times": {"this_property": ["Our DFT code, r²SCAN single point, 57 runs: from 8 s (14 atoms, 1,024 k-points) to 5.8 min (56 atoms, 256 k-points) on 16 vCPUs, summing to 1.9 h.", "phonopy, phonon spectrum and thermal properties from given force constants (14 atoms): 3 s on 4 vCPUs (AMD EPYC).", "phonopy, phonon density of states from given force constants (14 atoms): 2 s on 4 vCPUs (AMD EPYC).", "phonopy, phonon dispersion from given force constants (14 atoms): 2 s on 4 vCPUs (AMD EPYC).", "Together these used 30 vCPU-hours."]}}